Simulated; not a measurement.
{"formula": "GdFe2Si2", "space_group": "I4/mmm", "property": "Bader charges", "method": {"name": "r²SCAN, with Bader's analysis of the density", "program": "our DFT code", "known_error": "In our tests on over 100 crystals, our DFT code's and VASP's mean charges of an element differed by 0.01 e in the median, and by about 0.3 e at most, in perchlorates, where our DFT code's match a calculation with all the electrons."}, "notes": ["A Bader charge is not an oxidation state: in a salt it's usually smaller, and in an alloy it also counts how the atoms share the space.", "Our own script averages the atoms' charges, and gives any maximum of the density on a bond between two like atoms of a non-metal or metalloid to those atoms.", "Electrons between the atoms, as in an electride, count as an atom's unless the density has a maximum there.", "The remaining notes are on the crystal's structure and ground state.", "r²SCAN can give a metal moments that are too large, or that the real one lacks, and can choose the wrong order."], "values": {"mean_charges_e": {"Gd": 1.53, "Fe": 0.05, "Si": -0.81}, "mean_basin_volumes_Å3": {"Gd": 16.4, "Fe": 13.3, "Si": 17.9}}, "structure": {"cell": {"a": 3.88, "c": 10.48}, "sites": [["Gd", "2a", 0, 0, 0], ["Fe", "4d", 0, 0.5, 0.25], ["Si", "4e", 0, 0, 0.3842]], "relaxed_in": "r²SCAN", "starting_structure": "a calculated one from the Materials Project"}, "ground_state": {"method": "r²SCAN", "program": "our DFT code", "energy_above_hull_meV_per_atom": 0, "magnetic_order": "ferromagnetic"}, "run_times": {"this_property": ["Our DFT code, r²SCAN single point with Bader charges (5 atoms, 1,125 k-points, spin-polarised): 48 s on 4 vCPUs (AMD EPYC)."]}}